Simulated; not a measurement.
{"material": "amorphous SiO₂/largely crystalline HfO₂ with an oxide layer of 75% Nb and 25% Lu", "family": "dipole layers between amorphous silica and largely crystalline hafnia", "design": {"dopant": "Lu", "codopant": "Nb", "share": 75}, "added_cations_1e14_per_cm2": {"Lu": 1.81, "Nb": 5.44}, "method": "Learned potentials made this structure. NEP89 quenched the two films, and PET-MAD relaxed them, and then, with every mass set to 25 u, melted the middle of the stack at 5000 K, held it at 3200 K for 4.5 ps, cooled it to 1400 K in 9 ps and then to 100 K, and relaxed it. r²SCAN at 500 eV (PAW, Γ point, dipole correction) then relaxed it for up to 12 steps, towards 0.12 eV/Å. Atoms tagged 0 stayed where the potentials put them, and those tagged 2 moved as one body. The undoped stacks' and crystalline oxides' values were calculated beforehand in the DFT code, with the same PAW files. A threshold shift is the vacuum step of a blank, which is the same stack with a layer of HfO₂, less this stack's.", "check_against_measurements": "This method missed its check: for six elements, differences between mean shifts were 0.32 V off, where 0.25 was allowed and predicting no change gives 0.44. That supports a large change's direction, and not its size. The other quantities are unchecked. No measured shift was compared for Lu. No measured shift was compared for Nb.", "limits": "There is no silicon channel, gate metal or fixed charge, and the layer was put at the interface by hand. The potentials have no explicit long-range electrostatics. PET-MAD's energies favour large dipoles more than r²SCAN's do, so it probably exaggerates differences between layers. The slab's free faces can set its gap. The melt's height is fixed by an assumed volume for each oxide, which the added thickness mostly repeats.", "note": "This is one small glass. Its step scatters from glass to glass by 0.6 to 1.2 V, depending on the layer, so only the mean of many is a prediction. A state's shares are as the DFT code divides it among the atoms, and another division would give other shares.", "zero_of_the_shifts": "The blank only adds HfO₂ to HfO₂, which should shift nothing, yet its vacuum step lies 0.26 ± 0.05 V from that of the stack with no layer, for an unknown cause. So the zero of these shifts is unsure by about that much, and those from the blank were mostly more negative than the measured ones. This layer's mean shift is negative from the blank and positive from the stack with no layer, so the calculation doesn't show which way it moves a threshold.", "threshold_shift_of_all_cells_V": {"mean": -0.07, "standard_error": 0.066, "cells": 128, "mean_from_the_stack_with_no_layer": 0.194}, "r2SCAN": {"vacuum_step_hafnia_less_silica_eV": -1.811, "slab_gap_eV": 3.264, "highest_filled_state_shares": {"O": 0.96, "Si": 0.0, "Hf": 0.04, "Nb": 0.0, "Lu": 0.0}, "lowest_empty_state_shares": {"O": 0.35, "Si": 0.01, "Hf": 0.05, "Nb": 0.6, "Lu": 0.0}, "threshold_shift_V": 0.396, "largest_force_left_eV_per_angstrom": 0.054, "dopants": {"Lu": {"effective_coordination_number": 5.21, "oxygen_bond_angstrom": 2.236, "share_of_its_oxygens_on_Si": 0.5, "share_of_its_oxygens_on_Hf": 0.5}, "Nb": {"effective_coordination_number": 4.76, "oxygen_bond_angstrom": 1.935, "share_of_its_oxygens_on_Si": 0.19, "share_of_its_oxygens_on_Hf": 0.81}}, "Si_O_Si_bridges": 42, "oxygens_on_one_Si": 12, "O_O_bonds": 0}, "structure_from_the_learned_potentials": {"cell_angstrom": [10.5, 10.5, 30.0], "elements": "O O O O O Si Si O Si Si Si O Si Si O O O Si O Si Si O O Si Si Si O O O O O Si O O O O O O O O Si O O O Si O O O O O O O O Si O O O Si Si O Si Si Si O Si O Si O O O O O Hf O O O Hf O Hf O O O O O O O Hf O O O Hf Hf O O O O Hf O O O O O O Hf Hf O Hf O Hf O O Hf O O Hf Hf O O Hf O Hf O Hf O Hf O Hf O O Hf O Hf O O Hf O O O O O O O Hf Hf O O O Nb O O Nb O O Lu O Lu O Nb O Nb O Nb O O O Nb O O O O", "tags": "10101100000011110010110100110001001100111010000101011100101101001011011021122222121211221221222121211111111222211122211221121112221212122121121111111111111111111111111111", "positions_angstrom": [[10.082, 7.023, 11.755], [6.463, 9.793, 5.494], [7.991, 5.477, 12.517], [7.145, 3.904, 5.875], [5.537, 4.289, 12.394], [9.434, 0.897, 9.298], [5.062, 9.721, 6.332], [4.737, 3.018, 6.418], [2.286, 0.317, 6.411], [1.471, 7.931, 7.68], [6.609, 5.971, 8.767], [3.157, 4.156, 8.148], [0.568, 8.011, 12.619], [9.45, 5.537, 11.758], [1.411, 8.316, 9.269], [3.372, 3.347, 13.552], [5.326, 6.929, 8.392], [5.747, 4.28, 6.609], [1.612, 7.073, 13.414], [3.699, 2.698, 7.608], [1.396, 9.65, 10.214], [4.382, 1.98, 11.409], [3.79, 0.089, 5.775], [4.707, 2.837, 12.746], [8.681, 3.822, 6.443], [6.807, 9.943, 8.761], [10.443, 10.374, 10.048], [5.601, 9.838, 12.46], [4.597, 8.189, 6.222], [6.177, 4.528, 8.16], [0.676, 4.201, 8.786], [3.489, 1.61, 10.096], [8.748, 3.639, 8.062], [8.982, 10.395, 5.555], [0.042, 4.522, 12.464], [6.685, 5.603, 10.305], [1.889, 9.407, 7.123], [8.011, 6.479, 8.046], [9.682, 2.328, 10.021], [7.806, 0.63, 9.328], [2.162, 4.163, 9.483], [4.516, 2.015, 8.826], [4.446, 9.58, 14.725], [9.978, 0.842, 7.771], [9.97, 1.032, 6.155], [5.452, 10.163, 7.871], [8.366, 7.775, 5.732], [2.242, 2.636, 10.094], [2.732, 6.909, 7.428], [1.373, 9.073, 11.726], [0.962, 0.732, 5.547], [2.934, 7.248, 16.227], [2.738, 0.128, 10.069], [0.116, 2.468, 19.643], [9.45, 2.54, 5.796], [2.49, 1.681, 7.285], [5.943, 7.156, 12.06], [7.912, 9.303, 6.073], [6.521, 8.684, 11.737], [6.515, 9.034, 10.121], [9.066, 6.73, 6.786], [6.478, 5.603, 11.889], [4.341, 6.862, 7.083], [4.889, 5.607, 6.178], [5.507, 0.057, 13.915], [9.337, 5.275, 6.105], [9.724, 3.782, 9.315], [7.922, 8.777, 12.532], [0.046, 7.358, 7.117], [2.477, 5.151, 10.705], [9.231, 4.963, 10.284], [7.828, 9.237, 7.706], [9.584, 9.481, 22.966], [6.595, 7.448, 19.12], [8.919, 2.045, 16.94], [0.197, 0.731, 22.687], [6.916, 7.731, 24.057], [5.764, 2.481, 24.496], [4.325, 2.479, 22.977], [2.956, 9.473, 24.439], [4.264, 0.459, 18.912], [0.512, 5.982, 24.502], [6.438, 9.581, 17.455], [5.765, 5.984, 24.496], [6.638, 1.826, 19.735], [3.742, 4.702, 16.163], [6.916, 4.232, 24.062], [2.955, 5.976, 24.45], [9.046, 7.515, 15.826], [0.198, 4.23, 22.69], [9.582, 2.482, 22.969], [2.612, 7.66, 20.426], [2.919, 0.73, 22.491], [5.445, 4.229, 22.681], [2.956, 2.472, 24.455], [1.559, 9.815, 20.231], [9.583, 5.982, 22.965], [0.829, 1.768, 14.688], [0.513, 2.479, 24.506], [5.388, 6.755, 16.881], [9.458, 2.023, 20.716], [4.229, 6.548, 13.903], [0.78, 9.948, 17.026], [0.024, 9.498, 18.927], [2.482, 3.241, 15.561], [1.098, 7.761, 19.016], [9.392, 4.126, 16.991], [5.446, 7.728, 22.671], [4.327, 5.977, 22.976], [2.922, 7.717, 22.491], [8.203, 2.485, 24.434], [8.102, 7.827, 20.371], [8.494, 0.136, 18.605], [1.48, 5.881, 20.793], [1.664, 7.727, 24.076], [1.663, 4.226, 24.082], [8.172, 4.231, 22.477], [4.03, 9.387, 20.865], [5.281, 9.079, 19.161], [8.172, 0.735, 22.477], [6.913, 0.732, 24.06], [9.272, 6.218, 20.716], [4.897, 2.368, 18.394], [8.204, 9.482, 24.427], [2.922, 0.744, 20.42], [0.317, 1.194, 18.623], [7.481, 7.153, 17.133], [2.92, 4.219, 22.498], [0.514, 9.479, 24.503], [4.329, 9.478, 22.968], [6.766, 9.618, 20.535], [1.665, 0.727, 24.078], [8.938, 2.085, 13.038], [0.2, 7.732, 22.682], [0.162, 5.992, 19.23], [5.765, 9.481, 24.49], [8.204, 5.985, 24.429], [6.64, 7.849, 15.155], [8.174, 7.729, 22.475], [6.302, 1.937, 16.992], [4.023, 6.056, 20.889], [5.443, 0.731, 22.675], [3.016, 4.412, 20.36], [8.394, 8.89, 14.477], [9.1, 10.445, 15.759], [4.069, 2.538, 20.652], [0.83, 2.957, 16.8], [7.885, 0.708, 20.339], [0.073, 5.728, 17.166], [9.162, 4.042, 15.006], [4.634, 7.686, 15.196], [9.374, 9.467, 20.758], [4.55, 4.367, 18.756], [2.6, 5.327, 12.836], [3.841, 7.72, 18.817], [0.799, 6.873, 15.485], [1.603, 2.589, 20.3], [7.458, 0.543, 16.766], [9.11, 7.852, 18.573], [3.793, 5.833, 17.567], [5.299, 1.672, 13.745], [10.117, 3.103, 13.746], [2.233, 5.301, 18.573], [1.446, 4.791, 14.754], [10.108, 3.885, 19.026], [0.121, 1.122, 16.502], [3.5, 2.272, 17.022], [7.833, 5.268, 17.402], [6.88, 10.496, 14.841], [10.325, 8.662, 13.899]]}, "structure_after_r2SCAN": {"cell_angstrom": [10.5, 10.5, 30.0], "elements": "O O O O O Si Si O Si Si Si O Si Si O O O Si O Si Si O O Si Si Si O O O O O Si O O O O O O O O Si O O O Si O O O O O O O O Si O O O Si Si O Si Si Si O Si O Si O O O O O Hf O O O Hf O Hf O O O O O O O Hf O O O Hf Hf O O O O Hf O O O O O O Hf Hf O Hf O Hf O O Hf O O Hf Hf O O Hf O Hf O Hf O Hf O Hf O O Hf O Hf O O Hf O O O O O O O Hf Hf O O O Nb O O Nb O O Lu O Lu O Nb O Nb O Nb O O O Nb O O O O", "tags": "10101100000011110010110100110001001100111010000101011100101101001011011021122222121211221221222121211111111222211122211221121112221212122121121111111111111111111111111111", "positions_angstrom": [[10.066, 7.111, 11.674], [6.463, 9.793, 5.494], [8.027, 5.536, 12.494], [7.145, 3.904, 5.875], [5.562, 4.34, 12.395], [9.429, 0.908, 9.294], [5.062, 9.721, 6.332], [4.737, 3.018, 6.418], [2.286, 0.317, 6.411], [1.471, 7.931, 7.68], [6.609, 5.971, 8.767], [3.157, 4.156, 8.148], [0.548, 8.09, 12.554], [9.467, 5.608, 11.701], [1.413, 8.329, 9.267], [3.351, 3.421, 13.488], [5.326, 6.929, 8.392], [5.747, 4.28, 6.609], [1.567, 7.133, 13.35], [3.699, 2.698, 7.608], [1.404, 9.683, 10.182], [4.382, 2.026, 11.395], [3.79, 0.089, 5.775], [4.703, 2.907, 12.714], [8.681, 3.822, 6.443], [6.807, 9.943, 8.761], [10.444, 10.389, 10.042], [5.588, 9.882, 12.425], [4.597, 8.189, 6.222], [6.177, 4.528, 8.16], [0.676, 4.201, 8.786], [3.491, 1.632, 10.09], [8.748, 3.639, 8.062], [8.982, 10.395, 5.555], [0.09, 4.625, 12.399], [6.687, 5.619, 10.304], [1.889, 9.407, 7.123], [8.011, 6.479, 8.046], [9.678, 2.34, 10.022], [7.805, 0.63, 9.331], [2.161, 4.177, 9.465], [4.516, 2.015, 8.826], [4.398, 9.7, 14.683], [9.978, 0.842, 7.771], [9.97, 1.032, 6.155], [5.452, 10.163, 7.871], [8.366, 7.775, 5.732], [2.25, 2.662, 10.096], [2.732, 6.909, 7.428], [1.405, 9.14, 11.704], [0.962, 0.732, 5.547], [2.922, 7.354, 16.137], [2.744, 0.156, 10.043], [0.103, 2.59, 19.528], [9.45, 2.54, 5.796], [2.49, 1.681, 7.285], [5.976, 7.201, 12.05], [7.912, 9.303, 6.073], [6.516, 8.73, 11.709], [6.493, 9.035, 10.098], [9.066, 6.73, 6.786], [6.503, 5.649, 11.886], [4.341, 6.862, 7.083], [4.889, 5.607, 6.178], [5.481, 0.131, 13.863], [9.337, 5.275, 6.105], [9.722, 3.788, 9.31], [7.933, 8.865, 12.456], [0.046, 7.358, 7.117], [2.484, 5.198, 10.653], [9.229, 4.997, 10.247], [7.828, 9.237, 7.706], [9.552, 9.615, 22.837], [6.556, 7.562, 19.012], [8.912, 2.156, 16.861], [0.164, 0.866, 22.557], [6.883, 7.865, 23.928], [5.732, 2.615, 24.367], [4.292, 2.613, 22.847], [2.924, 9.607, 24.309], [4.256, 0.582, 18.794], [0.479, 6.116, 24.373], [6.431, 9.687, 17.352], [5.732, 6.119, 24.367], [6.648, 1.945, 19.613], [3.743, 4.808, 16.073], [6.884, 4.366, 23.933], [2.922, 6.11, 24.321], [9.027, 7.65, 15.752], [0.165, 4.364, 22.56], [9.549, 2.616, 22.84], [2.585, 7.793, 20.292], [2.886, 0.864, 22.362], [5.412, 4.363, 22.551], [2.923, 2.606, 24.326], [1.541, 9.925, 20.114], [9.55, 6.116, 22.836], [0.86, 1.856, 14.622], [0.48, 2.613, 24.377], [5.367, 6.868, 16.764], [9.44, 2.143, 20.594], [4.195, 6.659, 13.806], [0.749, 10.046, 16.916], [0.004, 9.604, 18.814], [2.454, 3.344, 15.492], [1.068, 7.876, 18.891], [9.364, 4.234, 16.871], [5.413, 7.862, 22.542], [4.295, 6.112, 22.846], [2.889, 7.851, 22.361], [8.171, 2.619, 24.305], [8.067, 7.941, 20.248], [8.485, 0.247, 18.487], [1.454, 6.008, 20.666], [1.632, 7.861, 23.946], [1.63, 4.36, 23.953], [8.14, 4.365, 22.348], [4.007, 9.518, 20.741], [5.257, 9.208, 19.042], [8.139, 0.87, 22.348], [6.88, 0.866, 23.93], [9.244, 6.342, 20.601], [4.894, 2.492, 18.301], [8.171, 9.616, 24.298], [2.895, 0.867, 20.288], [0.313, 1.309, 18.522], [7.448, 7.269, 17.028], [2.887, 4.353, 22.369], [0.481, 9.613, 24.374], [4.296, 9.612, 22.839], [6.741, 9.737, 20.414], [1.632, 0.861, 23.948], [8.983, 2.155, 12.938], [0.168, 7.866, 22.552], [0.13, 6.105, 19.117], [5.732, 9.615, 24.36], [8.172, 6.119, 24.3], [6.614, 7.946, 15.039], [8.142, 7.863, 22.345], [6.278, 2.045, 16.875], [3.996, 6.184, 20.761], [5.41, 0.865, 22.545], [2.992, 4.54, 20.235], [8.381, 9.0, 14.393], [9.085, 10.594, 15.644], [4.051, 2.65, 20.521], [0.807, 3.074, 16.718], [7.876, 0.816, 20.234], [0.042, 5.829, 17.057], [9.156, 4.113, 14.897], [4.611, 7.794, 15.096], [9.346, 9.592, 20.64], [4.53, 4.49, 18.663], [2.582, 5.402, 12.768], [3.817, 7.854, 18.698], [0.797, 7.003, 15.42], [1.582, 2.719, 20.192], [7.447, 0.66, 16.67], [9.074, 7.973, 18.464], [3.784, 5.946, 17.47], [5.275, 1.744, 13.721], [10.143, 3.181, 13.657], [2.21, 5.426, 18.455], [1.441, 4.894, 14.707], [10.09, 4.003, 18.915], [0.109, 1.232, 16.409], [3.466, 2.4, 16.976], [7.816, 5.388, 17.287], [6.872, 10.586, 14.756], [10.308, 8.765, 13.818]]}, "run_times": ["melt and quench of 2 cells with the learned potential PET-MAD, 64 runs (170 atoms): 2,197 to 5,024 s each on 4 vCPUs (AMD EPYC, Intel Xeon).", "r²SCAN relaxation, 128 runs (170 atoms): 110 to 1,292 s each on 16 vCPUs (AMD EPYC, Intel Xeon).", "HSE06 single point, 4 runs (170 atoms): 473 to 808 s each on 16 vCPUs (AMD EPYC, Intel Xeon)."]}